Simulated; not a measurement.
{"material": "amorphous Mo₄₄B₄₀Ti₁₀W₆", "nominal_atomic_percent": {"B": 40.0, "Mo": 44.0, "Ti": 10.0, "W": 6.0}, "how_its_cells_were_made": "The learned potential PET-MAD-S 1.6 cooled 6 melts of about 100 atoms (starting temperature 3700 to 4200 K) at 100 to 120 K/ps, with its pressure corrected to DFT's, to 45% of their starting temperature, and then to 300 K in a few ps. VASP, in r²SCAN at one k-point, without spin, then relaxed each glass's atoms and volume at 0 K. So fast a quench leaves more disorder than a real glass has, and the composition may really crystallise or unmix.", "cell": "Number 6 of 6. One cell's values scatter about the glass's.", "atoms_in_the_cell": {"B": 40, "Mo": 44, "Ti": 10, "W": 6}, "structure": {"method": "A learned potential's quench, relaxed in r²SCAN by VASP.", "cubic_cell_side_angstrom": 10.649, "positions_angstrom": {"B": [[0.33, 7.48, 6.03], [8.27, 7.43, 6.97], [5.71, 8.41, 6.32], [9.63, 10.3, 7.71], [6.79, 2.15, 7.5], [7.0, 9.81, 0.24], [5.13, 2.46, 10.14], [3.42, 1.13, 1.84], [7.47, 4.72, 2.47], [8.1, 9.01, 1.24], [0.69, 6.6, 0.46], [4.43, 7.09, 2.21], [9.11, 3.69, 9.38], [1.31, 1.47, 4.09], [9.41, 6.89, 5.61], [10.26, 0.33, 1.71], [9.85, 6.75, 10.13], [9.88, 6.42, 1.31], [0.47, 0.73, 0.15], [8.14, 5.84, 6.14], [10.18, 2.97, 6.24], [2.29, 5.34, 7.51], [6.55, 5.81, 9.58], [1.41, 6.98, 7.37], [2.47, 0.66, 7.05], [6.25, 0.58, 7.07], [2.4, 0.53, 5.09], [5.35, 3.45, 3.35], [2.3, 4.1, 2.35], [8.82, 3.62, 2.21], [3.35, 1.83, 6.05], [5.9, 6.68, 3.12], [10.06, 3.83, 7.96], [2.12, 3.79, 0.51], [5.87, 9.29, 9.71], [1.78, 7.87, 0.82], [2.86, 6.24, 9.09], [4.41, 5.99, 5.55], [1.74, 5.66, 3.03], [5.73, 3.73, 7.17]], "Mo": [[8.32, 1.05, 6.0], [9.3, 2.17, 0.54], [8.03, 3.74, 6.6], [8.89, 9.57, 3.31], [5.64, 2.18, 5.56], [3.56, 10.05, 3.36], [5.0, 0.38, 0.51], [5.99, 8.8, 2.08], [8.7, 5.72, 8.44], [6.81, 3.62, 9.15], [2.84, 5.95, 0.81], [3.3, 2.41, 3.89], [6.62, 10.09, 4.79], [9.2, 1.78, 8.3], [1.62, 2.95, 7.46], [2.21, 6.38, 5.24], [7.47, 2.75, 3.8], [6.25, 4.97, 4.83], [7.17, 9.27, 7.61], [0.75, 10.05, 3.53], [2.82, 1.69, 10.18], [1.04, 0.04, 8.72], [10.14, 8.06, 8.2], [7.42, 7.52, 4.79], [0.34, 0.84, 6.05], [3.91, 9.89, 8.75], [0.78, 5.39, 9.23], [9.51, 9.15, 5.77], [0.24, 4.5, 1.66], [5.8, 5.69, 1.06], [0.04, 5.29, 6.48], [9.03, 4.93, 4.12], [9.84, 1.9, 3.52], [6.81, 0.88, 9.44], [3.69, 4.09, 6.22], [4.34, 10.31, 6.11], [3.78, 7.29, 7.29], [1.38, 1.93, 1.89], [1.93, 8.16, 9.35], [4.65, 7.86, 4.53], [3.94, 5.23, 3.43], [10.34, 8.55, 1.09], [6.66, 2.93, 1.24], [4.82, 7.32, 9.7]], "Ti": [[6.15, 6.14, 7.32], [2.3, 9.98, 0.84], [1.11, 3.86, 4.4], [10.57, 7.04, 3.7], [1.9, 9.06, 6.19], [0.59, 2.86, 9.8], [3.93, 4.3, 9.18], [5.4, 1.16, 3.05], [4.47, 1.84, 8.01], [7.66, 7.74, 10.1]], "W": [[9.17, 10.24, 10.07], [8.02, 7.0, 2.29], [8.43, 4.99, 0.38], [4.12, 3.24, 1.37], [2.41, 7.9, 2.87], [7.71, 0.58, 1.79]]}}, "density": {"method": "The volume that VASP's r²SCAN gave after the learned potential's quench.", "known_error": "Against 31 measured amorphous metals it was 3% high on average, and its root-mean-square error in a change was 9%.", "g_per_cm3": 8.57}, "resistivity": {"method": "Calculated by the Kubo–Greenwood formula, in r²SCAN without spin, by our plane-wave PAW DFT code, at 500 eV on a shifted 3×3×3 mesh. The formula's delta function is broadened to a half-width of 0.1 eV at 1/e of its height. The conductivity is averaged over the axes. The structure is VASP's relaxed one, with no thermal motion, so the temperature enters only by the Fermi function. Spin–orbit coupling, localisation beyond the cell, and a real sample's impurities, voids and surfaces are left out.", "known_error": "It narrowly missed our bar on 93 measured amorphous metals with under 40% of Mn, Fe and Co. It was about 10% low on average, and the root-mean-square error of the logarithm was 26% (32% among films), against 53% for one constant. By a split made afterwards, the 71 that are based on transition metals give 21% against 28%, with 83% of clearly different pairs in the right order, where our bar is 85%. All ten that measure over 300 µΩ cm came out at 0.4 to 0.7 of that. Only one of the 93 held nitrogen, and none was a boride or phosphide of an early transition metal.", "at_300_k_microohm_cm": 163.0, "at_other_broadenings_microohm_cm": {"0.05 eV": 156.0, "0.2 eV": 165.0, "0.4 eV": 159.0}, "notes_on_the_results": {"cautions": ["Among the checked alloys that were calculated at 100 to 200 µΩ cm, one constant did as well as this method (22%), so a small difference from another such alloy may not be real."]}}, "density_of_states": {"method": "Our sums over the same levels, in r²SCAN without spin, by our plane-wave PAW DFT code, each broadened by exp(−x²/s²) with s = 0.15 eV, and counting both spins.", "known_error": "It wasn't checked against measurements. A measured Sommerfeld coefficient is larger than the bare one, by the electrons' coupling to vibrations and spins.", "at_the_fermi_level_per_ev_and_atom": 0.49}, "run_times": ["r²SCAN ground state and Kubo–Greenwood sums in our DFT code (100 atoms): 124 s on 16 vCPUs (AMD EPYC)."]}